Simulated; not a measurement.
{"formula": "NaGe3SbTe5", "space_group": "R3m", "property": "refractive index and optical absorption", "method": {"name": "r²SCAN with spin–orbit coupling, by independent particles, with the shift that would give HSE06's gap without the coupling, and without excitons, local fields or phonons", "program": "dft", "known_error": "In our tests it missed 15 measured gaps of compounds of Tl, Pb or Bi by 0.4 eV on average, mostly too low, and eight refractive indices were 4% too high."}, "notes": ["Each transition is smeared by 0.1 eV, which limits how well an onset is placed.", "The onsets share the error of HSE06's gap. In our tests on 150 semiconductors to which it gave 1 to 4 eV, HSE06 missed the measured gap by 0.3 eV on average, and was up to about 1 eV too narrow in ionic ones.", "The remaining notes are on the crystal's structure and ground state.", "Without spin–orbit coupling, a narrow gap in r²SCAN+rVV10 of a compound of Sb, Te, Hg or Tl can be too wide as well as too narrow.", "With spin–orbit coupling a gap in r²SCAN+rVV10 is usually too narrow, so it needn't be nearer the real one than the gap without."], "structure": {"cell": {"a": 4.247, "c": 54.648}, "sites": [["Na", "3a", 0, 0, 0], ["Ge", "3a", 0, 0, 0.1933], ["Ge", "3a", 0, 0, 0.3989], ["Ge", "3a", 0, 0, 0.796], ["Sb", "3a", 0, 0, 0.596], ["Te", "3a", 0, 0, 0.1024], ["Te", "3a", 0, 0, 0.2965], ["Te", "3a", 0, 0, 0.4994], ["Te", "3a", 0, 0, 0.7054], ["Te", "3a", 0, 0, 0.8962]], "relaxed_in": "r²SCAN+rVV10", "starting_structure": "a calculated one, made by putting other elements into a structure from the Materials Project or the Crystallography Open Database and relaxing it with the learned potential PET-OMat"}, "values": {"refractive_index_at_long_wavelengths": 5.39, "electronic_permittivity": 29.0, "refractive_index_at_589_nm": 5.59, "refractive_index_at_589_nm_by_polarisation": {"across c": 4.77, "along c": 7.16}, "birefringence_at_long_wavelengths": 0.736, "birefringence_at_589_nm": 2.392, "abbe_number": null, "onset_of_direct_absorption_at_1_per_μm_eV": 0.96, "onset_above_band_gap_eV": 0.13, "onset_of_direct_absorption_at_10_per_μm_eV": 1.19, "direct_absorption_at_589_nm_per_μm": 99, "efficiency_of_an_ideal_solar_cell_0.5_μm_thick_by_direct_absorption_percent": 25.2}, "ground_state": {"method": "r²SCAN+rVV10", "program": "dft", "energy_above_hull_meV_per_atom": 30, "magnetic_order": "none"}, "notes_on_the_results": {"notes": ["Every transition is moved up by 0.22 eV, which without the coupling would make the least direct gap 1.22 eV, as in HSE06. The coupling narrows r²SCAN's least direct gap by 0.26 eV, to 0.74 eV, which the shift makes 0.96 eV. It narrows r²SCAN's band gap by 0.27 eV, and the same change turns the 1.11 eV in HSE06 into 0.84 eV.", "Some polarisation reaches 1 per μm at 0.96 eV, and at 1.17 eV all of them do, a spread of 0.20 eV. By axis, it is first reached at 0.96 eV across c and 1.17 eV along c.", "Up to 8 eV, the mean ε₂, smoothed by 0.1 eV, has peaks of 53 at 1.8 eV and 4.6 at 7.0 eV.", "Light of 589 nm lies above the direct gap, so the index there is the real part of a complex one, which we haven't tested and which can change fast with the wavelength. The mean index doesn't rise from 656 nm to 486, where it is 6.22 and 3.91, so it has no Abbe number.", "Sunlight (AM1.5G) offers 52.5 mA/cm² above the band gap of 0.84 eV, of which a film 500 nm thick on a mirror, with no reflection at its front, absorbs 49.7 by direct transitions. With only the radiative loss of a perfect absorber with that gap, a film's efficiency would be 25.2%.", "Without the coupling, by the same functional and shift, absorption would reach 1 per μm at 1.22 eV, which is 0.11 eV above its band gap of 1.11 eV; at 589 nm the absorption would be 97 per μm and the index 5.94; a film's efficiency would be 29.3%."]}, "run_times": {"this_property": ["r²SCAN single point, 2 runs (10 atoms): 6 s (49 k-points) and 9 s (169 k-points) on 4 vCPUs (AMD EPYC).", "r²SCAN single point with band energies, 4 runs (10 atoms, 100 k-points): from 18 s (bands at 43 k-points) to 33 s (bands at 61 k-points) on 4 vCPUs (AMD EPYC), summing to 1.7 min.", "HSE06 single point with band energies (10 atoms, 64 k-points, bands at 5 k-points): 75 s on 16 vCPUs (AMD EPYC).", "r²SCAN+SOC single point with band energies (10 atoms, 64 k-points, with a search for the band edges over many further k-points): 30 s on 16 vCPUs (AMD EPYC).", "r²SCAN+SOC single point with independent-particle optics (10 atoms, 128 k-points, 3,456-point k-mesh for the optics, 248 bands): 17 min on 16 vCPUs (Intel Xeon).", "r²SCAN single point with independent-particle optics (10 atoms, 128 k-points, 3,456-point k-mesh for the optics, 124 bands): 2.2 min on 16 vCPUs (Intel Xeon).", "r²SCAN single point with independent-particle optics (10 atoms, 169 k-points, 124 bands, k·p interpolation between the k-points): 34 s on 4 vCPUs (AMD EPYC).", "Together these used 5.9 vCPU-hours."]}}